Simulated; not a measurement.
{"formula": "Ti2NbGa4", "space_group": "I4/mmm", "property": "plasma frequency and Fermi velocity", "method": {"name": "r²SCAN", "program": "Our DFT code and BoltzTraP2 26.3.1", "known_error": "In our tests on 28 metals, its plasma frequencies missed the measured ones by 13% in the median and were mostly too high, most of all in the magnets Fe and FeSn, at 1.7 and 2.6 times the measured."}, "notes": ["BoltzTraP2 interpolated the bands from 1183 irreducible k-points. The sums over the Fermi surface are at 300 K, without spin–orbit coupling. The plasma frequency is Drude's, unscreened. All electrons are taken to have one mean free path λ, which isn't calculated. Correlations that make electrons heavier are left out."], "values": {"plasma_frequency_eV": 3.0, "rms_fermi_velocity_1e5_m_per_s": 3.33, "resistivity_times_mean_free_path_1e-16_ohm_m2": 20.1, "lowest_plasma_frequency_eV": 2.52, "highest_plasma_frequency_eV": 3.77, "resistivity_times_mean_free_path_along_best_axis_1e-16_ohm_m2": 12.8, "resistivity_times_mean_free_path_along_worst_axis_1e-16_ohm_m2": 28.1}, "structure": {"cell": {"a": 6.413, "c": 5.388}, "sites": [["Ti", "4d", 0, 0.5, 0.25], ["Nb", "2a", 0, 0, 0], ["Ga", "8h", 0.3036, 0.3036, 0]], "relaxed_in": "r²SCAN", "starting_structure": "a calculated one from the Alexandria database"}, "ground_state": {"method": "r²SCAN", "program": "our DFT code", "energy_above_hull_meV_per_atom": 51, "magnetic_order": "none"}, "repeats": [{"of": "a sum over the Fermi surface", "report": ["Fermi surface at 300 K, on the structure that our DFT code relaxed, by BoltzTraP2 on VASP's bands in r²SCAN without spin–orbit coupling.", "The plasma frequency is 2.52 eV in the ab plane and 3.77 along c, with a root mean square of 3.00. The root-mean-square velocity is 3.34 × 10⁵ m/s. On its own k-mesh and at 300 K, this sum has 0.49 states per eV and atom at the Fermi level.", "With one mean free path for all electrons, the resistivity times that path is 28.1 × 10⁻¹⁶ Ω m² in the ab plane and 12.8 along c, with a harmonic mean of 20.1.", "Each run chooses its own uniform k-mesh, which here has 15,625 points, so part of any difference from another run may be the mesh's."], "run_times": {"this_calculation": ["BoltzTraP2, band interpolation and Boltzmann transport, 4 runs (7 atoms, 5 bands): from 4 s (180 irreducible k-points) to 10 s (1,183 irreducible k-points) on 4 vCPUs (Intel Xeon), summing to 25 s."]}}], "notes_on_the_results": {"notes": ["The plasma frequency is 2.52 eV in the ab plane and 3.77 along c, with a root mean square of 3.00. On their own k-mesh, these sums have 0.49 states per eV and atom at the Fermi level.", "The resistivity times λ is 28.1 × 10⁻¹⁶ Ω m² in the ab plane and 12.8 along c, with a harmonic mean of 20.1."]}, "run_times": {"this_property": ["Our DFT code, r²SCAN single point with band energies, 2 runs (7 atoms, 360 k-points): 11 s (bands at 75 k-points) and 13 s (bands at 180 k-points) on 4 vCPUs (AMD EPYC).", "Our DFT code, r²SCAN single point with band energies, 5 runs (7 atoms, 360 k-points): from 8 s (bands at 320 k-points) to 17 s (bands at 1,183 k-points) on 16 vCPUs (AMD EPYC), summing to 55 s.", "BoltzTraP2, band interpolation and Boltzmann transport, 4 runs (7 atoms, 5 bands): from 5 s (75 irreducible k-points) to 12 s (1,183 irreducible k-points) on 4 vCPUs (Intel Xeon), summing to 30 s.", "Together these used 18 vCPU-minutes."]}}